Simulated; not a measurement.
{"film": "Cu", "face": "Cu(111)", "precursor": "Cu(hfac)(vtms)", "co_reactants": ["chd"], "abbreviations": {"vtms": "vinyltrimethylsilane, SiC5H12", "chd": "1,3-cyclohexadiene, C6H8", "C6H6": "benzene, C6H6", "Hhfac": "hexafluoroacetylacetone (enol), C5H2O2F6", "hfac": "hexafluoroacetylacetonate, C5HO2F6"}, "about": "A calculated cycle of thermal atomic layer deposition (ALD), in growth on one face of the film itself, so it says nothing of nucleation on another material. Its values are calculated, and use a measurement only where they say so. The precursor and the process may never have been tried, and volatility wasn't calculated. * marks an adsorbed species, (g) a gas and (s) a solid. Formulas show which atoms are joined, and no multiple bonds.", "caveat": "In rev-vdW-DF2's tests of this slab with Cl, CO and an adatom, a finer k-mesh than the energies' moved an energy of adsorption by up to 0.02 eV (1.4%), a wider cell (where the site was the same) by 0.03 eV (2.2%), and more held layers by 0.04 eV (3.0%), where the percentages are of those energies' mean size.", "series": ["Thermal ALD on Cu(111) with chd, in which the metal's precursor changes", "Thermal ALD on Cu(111) from Cu(hfac)(vtms), in which the co-reactant changes", "Thermal ALD from Cu(hfac)(vtms) and chd, in which the film or its face changes"], "method": {"slab": "The slab was cut from the crystal at rev-vdW-DF2's lattice (a = 3.608 Å), and is 6.2 Å thick, with its lowest 50% of atoms held.", "dft": "Plane-wave PAW DFT in our DFT code. Each adsorbed fragment and each step was calculated alone on a slab about 11 to 14 Å wide. Learned potentials proposed poses and paths, and rev-vdW-DF2 gave the structures and the adsorbates' harmonic vibrations. r²SCAN+rVV10, optB88-vdW and RPBE are single points on those. optB88-vdW is close kin to rev-vdW-DF2, so their agreement shows little. RPBE has no dispersion, and can leave a molecule unbound on those structures, which acts as a false barrier to its landing, so its kinetics means little for bulky precursors.", "network": "The steps were listed by rule: the loss of each ligand, the scissions of small fragments, chosen transfers of H and of ligands, and the ways to volatile products. A step outside that list may be faster. A metal complex or silane that any of our cycles doses is taken only in the pose in which it lands, even where a step makes it on the face. Some have a form that is lower by 0.2 to about 2 eV, so such a step can be far too slow. A larger ligand breaks down only by the one or two routes that a rough search with the learned potential PET-MAD found easiest, and takes H in one order. That choice matters: for one Ru precursor, adding other cycles' carbon fragments cut the growth 7 to 600 times, and the precursor's own deposition thousands of times.", "rates": "Harmonic transition-state theory, on the adsorbates' own modes less a saddle's lowest, with those under 50 cm⁻¹ raised to that, and ideal gases with their full entropy. There's no tunnelling, and equivalent paths count once. Diffusion and a molecule's landing in its adsorbed state are assumed to have no barrier. An atom joins or leaves a solid, with no barrier, as a bare adatom. On a flat face a lone one usually lies well above the solid, so the last ligand may leave more easily at a real step or island. A metal atom can also do so with one of the face's O, as at a kink, and in a further run with one halogen. Either can give etching, which may or may not be real. Where DFT's layers of a compound film's own elements, or of Al or Zn, gather into islands, atoms also pass straight between those and the solids, which can speed etching as well as growth, though a step's values are a lone adatom's. Other atoms first have to leave theirs.", "simulation": "Our own mean-field rate equations, with 15 sites a nm² and nothing fitted to measurements, ran from the clean face for up to 100 cycles. Residues can go on building up for thousands, so even a growth that isn't marked as still changing may later fall, or stop. By-products never return, one with a metal, Si or B but no C or H leaves no faster than its vapour pressure in that functional allows (where it isn't also a reactant, and the calculated solids and 100 Pa of O2 can make it up; RPBE's is often many powers of ten above the others', and can give false etching), and the face keeps its structure. In a cycle, residues stay on top and block the face, and a solid that their chemical potentials favour is only noted. The precursor was also run by itself, on the steps that all its cycles on this face share, and once more with its metal's carbides, nitrides, oxides and phosphides free to grow and one atomic layer of the film within reach. Any carbon of its own can also become graphite, with no barrier, in a third such run, and in no other. In those three its own O, and its N except on a nitride, are crowded as its other fragments are. No other solid has a surface of its own, so the model can miss the growth of an oxide that ends a real window. The cycles ended sooner only where they repeated exactly, or were very slow to integrate. Any others are marked as still changing if their deposit varied by over 5% plus 0.005 atoms a nm² in the last 30, unless they swing. A swing's mean can depend on the time steps. Bare foreign adatoms that are under 1e-20 a site name no solid, unless the face also holds islands of them, or bare carbon chains.", "crowding": "A fragment's binding weakens as in DFT's layers of it, or of one with the same two or more atoms other than H, and steeply beyond the densest, which a small cell can make too sharp for a large ligand. Any other, and NH3, is raised by the layer's spreading pressure times its van der Waals footprint, and if it's volatile by at most its binding. Any attraction in DFT's layers is left out, unless single atoms gather into islands. A gas with a calculated vapour pressure counts as volatile above 1e-4 Pa, a sharp switch that can itself start or stop the growth. Only this cycle's own layers lend their curves, so another cycle on this face may crowd the same fragment differently. A molecule that may lie on top of the layer takes almost no room, so one that evaporates slowly can pile up past a layer. A metal complex's saddle is raised as its reactants are, and any other by the mean of its two sides. There are no hydrogen bonds between unlike species, so NH3 and H2O are hindered too much. In 5678 of our rev-vdW-DF2 calculations of a fragment or a saddle in a layer of another, made after this rule was chosen, the mean rise was 0.52 eV, and 0.80 eV by this rule, whose mean error was 0.50 eV (77% of the rises' mean size). 40% of those layers were of O, CO, Cl or F, and 75% on pure metals. A full layer can jam, since a step's products need their whole size in it, which can give a false lack of growth. Growth can be very sensitive to those sizes: making one residue 7% smaller cut one cycle's a hundredfold, and giving fragments that differ only in H their own sizes, in place of one, moved some onsets by over 200 K, in several functionals alike. The model also assumes that H crowds only H, that bare metal atoms crowd only each other, that a co-reactant's own O, N, halogen, Si, B, Al or Zn species crowd only each other (but for O beside a halide or oxide precursor), and that all the rest crowd each other. In DFT's layers those groups do crowd each other. The assumption stands in for a real layer's defects and for reactions on top of it, so the groups' amounts can add up to more than a real face holds. One further run has a single group. Where a layer was calculated in two cells, and its lone fragment binds more strongly in the wider one than in the narrower, that gain is left out, as is any smaller repulsion."}, "checks_against_measurements": ["This model missed our pass mark against published processes (70% of each outcome right, and temperatures within 50 K, better than guessing their median and 75% in order). So did an earlier version, whose cases guided its changes. It ran at its own doses, on flat faces, and is fitted to no case, but wasn't built blind to any. Growth counted, self-limited or not, at any temperature that the paper tried, unless one foreign solid stayed favoured. The figures are rev-vdW-DF2's. Its new cases are too few for a pass. Of 6 processes that grew the metal, it grew it in 3, but all of those are just old cases with one more dose. In 6 that grew an oxide or a nitride, it grew no metal, but nothing else either. For 7 precursors, its temperatures of decomposition were a mean 219 K from the published ones (42% of the absolute temperature; +162 K with its sign), or 120 K (23%; +40 K) if their carbon can become graphite, against 85 K for guessing their median. Many of the published ones are only upper bounds, and one is disputed. On the old cases, which are no test of the changes, it grew the metal in 19 of the 24 that did (RPBE in 4, and rev-vdW-DF2 in 2 if every adsorbate crowds every other), and wrongly in 3 of the 11 that didn't. It was off by 78 K (16%; +58 K) in 18 lowest reported temperatures of growth, against 47 K for guessing, and by 267 K (50%; +255 K) in 8 of decomposition, or 126 K (24%; +37 K) with graphite, against 86 K. Most of the processes that grew the metal burn the ligands of Ru, Rh or Ir, and none confirms the model's growth from a chloride, or of a silicide or an aluminide.", "The model also missed our pass mark on published processes for Co, Cu, Ni, Pt, W and four nitrides, with no silicide or aluminide among them. They were listed beforehand, but the model was then changed after runs on closely related cycles, and a few weren't calculated. In rev-vdW-DF2 it grew the metal in 13 of 15 that did (7 if every adsorbate crowds every other, and 4 in RPBE), though two of those were only a Cu precursor's own decomposition. The count stayed at 13 until more of nitrogen's steps were added, which made it 14, but that came after these results had been seen, so the gain is no test. It grew the metal in just 2 of 12 more that had been set aside as poorer tests. It grew a conducting nitride in 2 of 10 that did, and only from 450 °C. Of 28 that gave an oxide, another nitride or nothing, it wrongly grew the conductor in 11 (4 with that crowding), and nothing in 14. With O₂ or O₃ as the only co-reactant, all 12 processes of Co, Cu, Ni and W really gave oxides, but it gave the metal in 7. It was off by a mean 122 K (23% of the absolute temperature; +89 K with its sign) in 11 lowest reported temperatures of growth, most of all on the nitrides, against 79 K for guessing their median. In 11 temperatures of decomposition, many only bounds and none on Cu or Ni, it was off by 264 K (51%; +264 K), or 135 K (26%; +84 K) with graphite, against 66 K.", "Against the tabulated enthalpies of 26 whole reactions of 12 precursors (halides, carbonyls and RuO₄), for each molecule of precursor, the mean absolute error was 1.57 eV (47% of the mean size) in rev-vdW-DF2, 1.59 (47%) in r²SCAN+rVV10, 1.94 (57%) in optB88-vdW and 1.76 (52%) in RPBE. Every one was too far uphill in every method, so the methods' spread doesn't show this error. VASP repeated three of them in all but RPBE, and was a further 0.05 to 0.36 eV uphill (2% to 13% of the error). In rev-vdW-DF2, 93 differences between them of over 0.3 eV (5.1 on average) were 15% off, and 95% had the right sign. So rev-vdW-DF2 missed our pass mark (0.5 eV and 15%). For 3 that burn two precursors' ligands, the mean absolute error was 5.53 eV (8.9% of the mean size) in rev-vdW-DF2, 4.46 (7.1%) in r²SCAN+rVV10, 5.67 (9.1%) in optB88-vdW and 4.88 (7.8%) in RPBE. So rev-vdW-DF2 missed our pass mark (the same).", "Against 15 barriers of small molecules on Ru, Rh, Ir and NiAl, derived from measurements (three are those of functionals that match molecular beams, one of them RPBE), the mean absolute error was 0.41 eV (46% of the mean size) in rev-vdW-DF2, 0.50 (55%) in r²SCAN+rVV10, 0.35 (39%) in optB88-vdW and 0.16 (18%) in RPBE. On average rev-vdW-DF2 put the 7 from the gas 0.56 eV (77%) too low, the 5 splittings on the surface 0.29 eV (31%) too low and the 3 recombinations 0.28 eV (22%) too high. In rev-vdW-DF2, 29 differences between them of over 0.2 eV (0.87 on average) were 58% off, and 86% had the right sign. So rev-vdW-DF2 missed our pass mark (0.2 eV and 25%, with differences under 50% off and 85% right in sign). RPBE met it. Trends between faces are barely tested. No measured case had a halogen, a precursor or a large ligand, or was on Mo or a silicide.", "Against 9 binding energies of H, O and small molecules on Ru, Rh and Ir, derived from measurements, the mean absolute error was 0.33 eV (29% of the mean size) in rev-vdW-DF2, 0.49 (43%) in r²SCAN+rVV10, 0.33 (29%) in optB88-vdW and 0.29 (25%) in RPBE. In rev-vdW-DF2, all of them were too strong. RPBE's error is mostly that of NH₃ and two alkanes, which it binds too weakly or not at all. So rev-vdW-DF2 missed our pass mark (0.2 eV and 25%, with differences under 50% off and 85% right in sign). Trends between faces are barely tested. No measured case had a halogen, a precursor or a large ligand, or was on Mo or a compound."], "this_network": {"fragments": 112, "steps": {"with a saddle": 144, "with no saddle on their lowest proposed path": 1, "with an estimated top": 3, "dropped, since a fragment of theirs falls apart by itself": 1}, "layers": 14}, "how_steps_are_given": "All are for the bare face, and count from reactants that lie apart, so crowding changes them. A rate is the constant times each reactant's coverage, and a landing's is for one site at its dose's pressure. The lists of fastest steps rank only scissions, chosen transfers and desorption, and not additions or most other reverse steps, which may be faster.", "cycle": {"simulation": "rev-vdW-DF2's at 225 °C", "outcome": "self-limited growth", "its last cycle's balance for each Cu atom, to two figures, without traces but with side reactions, which an endless supply of gas can make huge": "1.1 Cu(hfac)(vtms)(g) + 3700 chd(g) → Cu(s) + 0.097 Cu(hfac)2(g) + 0.83 Hhfac(g) + 1.1 vtms(g) + 160 cyclo[CH2CH2CH2CH2CHCH](g) + 3600 C6H6(g) + 0.14 CH3CHO(g) + 3400 H2(g) + 0.46 HF(g)", "route": "One closed route along that cycle's net flows, for one unit of Cu. Others run beside it, so its net reaction needn't be the balance.", "net": {"reaction": "Cu(hfac)(vtms)(g) + 1/2 chd(g) → Cu(s) + Hhfac(g) + vtms(g) + 1/2 C6H6(g)", "electronic energy, and free energy at 200, 300 and 400 °C with each gas at 1 bar, in eV": {"rev-vdW-DF2": [-0.13, -1.01, -1.18, -1.35], "r²SCAN+rVV10": [-0.06, -0.94, -1.11, -1.28], "optB88-vdW": [-0.04, -0.92, -1.09, -1.26], "RPBE": [-0.25, -1.13, -1.3, -1.46]}, "by_other_methods": {"about": "Enthalpy at 298 K, partly from measurement. The gases and the solid's free atoms are in each method, in Gaussians, with rev-vdW-DF2's vibrations. It has no spin–orbit coupling, whose lowering of a heavy atom would put deposition further downhill. No rate or simulation uses it. Against the tabulated enthalpies of 12 reductions of gaseous halides and oxides by H₂, the mean absolute error was 0.46 eV (20% of the mean size) in ωB97M-V, 0.55 (23%) in ωB97M(2) and 0.35 (15%) in CCSD(T). So ωB97M-V missed our pass mark (0.5 eV and 15%). On the 26 reactions by which the slabs' methods were checked, the mean absolute error was 0.72 eV (21% of the mean size) in ωB97M-V, 0.85 (25%) in ωB97M(2) and 0.32 (9.4%) in CCSD(T). On the 3 that burn ligands, the mean absolute error was 1.68 eV (2.7% of the mean size) in ωB97M-V, 1.68 (2.7%) in ωB97M(2) and 0.32 (2.1%) in CCSD(T) (on the 1 that gave a value). No scored case had Rh or Ir.", "enthalpy_at_25_°C_eV": {"CCSD(T)": 0.31, "ωB97M-V": -0.14, "ωB97M(2)": 0.26}}}, "doses": [{"dose": "Cu(hfac)(vtms)", "sum": "Cu(hfac)(vtms)(g) → Cu(s) + 1/2 Hhfac(g) + 1/2 CF3C(O)CC(CF3)O* + vtms(g)", "steps": [{"step": "Cu(hfac)(vtms)(g) → Cu(hfac)(vtms)*", "rev-vdW-DF2": [-1.21, 0.0, 3.6, 3.6, 3.5], "r²SCAN+rVV10": [-1.69, 0.0, 3.6, 3.6, 3.5], "optB88-vdW": [-1.57, 0.0, 3.6, 3.6, 3.5], "RPBE": [0.81, 0.81, -10.1, -8.4, -7.2]}, {"step": "Cu(hfac)(vtms)* → Cu(vtms)* + hfac*", "rev-vdW-DF2": [0.3, 0.3, 10.7, 11.3, 11.7], "r²SCAN+rVV10": [0.18, 0.18, 11.9, 12.1, 12.2], "optB88-vdW": [0.41, 0.41, 9.4, 10.3, 10.9], "RPBE": [0.07, 0.07, 12.7, 12.7, 12.8], "bonds_at_the_saddle": "Cu–O 2.42 Å", "log10_prefactor": 13.9}, {"step": "hfac* → CF3C(O)CC(CF3)O* + H*", "times": "1/2", "rev-vdW-DF2": [0.37, 1.15, 1.7, 3.6, 4.9], "r²SCAN+rVV10": [0.22, 1.15, 1.8, 3.6, 4.9], "optB88-vdW": [0.46, 1.26, 0.6, 2.6, 4.1], "RPBE": [0.62, 1.3, 0.2, 2.3, 3.8], "bonds_at_the_saddle": "C–H 1.70 Å", "log10_prefactor": 13.7}, {"step": "hfac* + H* → Hhfac*", "times": "1/2", "rev-vdW-DF2": [0.1, 0.88, 4.4, 6.0, 7.1], "r²SCAN+rVV10": [0.54, 1.17, 1.4, 3.5, 5.0], "optB88-vdW": [0.1, 0.91, 4.1, 5.8, 6.9], "RPBE": [-0.38, 0.68, 6.5, 7.8, 8.6], "bonds_at_the_saddle": "O–H 1.37 Å", "log10_prefactor": 13.7}, {"step": "Hhfac* → Hhfac(g)", "times": "1/2", "rev-vdW-DF2": [0.47, 0.47, 12.9, 13.1, 13.1], "r²SCAN+rVV10": [0.67, 0.67, 10.7, 11.8, 12.5], "optB88-vdW": [0.66, 0.66, 10.8, 11.9, 12.6], "RPBE": [-0.35, 0.0, 13.0, 13.1, 13.1], "log10_prefactor": 17.2}, {"step": "Cu(vtms)* → Cu* + vtms*", "note": "Its top is the highest of several saddles.", "rev-vdW-DF2": [0.73, 0.81, 4.4, 5.9, 7.0], "r²SCAN+rVV10": [0.72, 0.84, 4.2, 5.7, 6.8], "optB88-vdW": [0.73, 0.79, 4.7, 6.2, 7.2], "RPBE": [1.13, 1.13, 0.9, 3.1, 4.6], "bonds_at_the_saddle": "Cu–C 3.09 Å", "log10_prefactor": 13.1}, {"step": "vtms* → vtms(g)", "rev-vdW-DF2": [0.59, 0.59, 11.5, 12.5, 13.1], "r²SCAN+rVV10": [0.9, 0.9, 8.2, 9.7, 10.8], "optB88-vdW": [0.66, 0.66, 10.7, 11.8, 12.6], "RPBE": [-0.61, 0.0, 13.0, 13.1, 13.1], "log10_prefactor": 17.7}, {"step": "Cu* → Cu(s)", "reaction_energy_eV": {"rev-vdW-DF2": -0.81, "r²SCAN+rVV10": -0.97, "optB88-vdW": -0.76, "RPBE": -0.7}}]}, {"dose": "chd", "sum": "1/2 CF3C(O)CC(CF3)O* + 1/2 chd(g) → 1/2 Hhfac(g) + 1/2 C6H6(g)", "steps": [{"step": "chd(g) → chd*", "times": "1/2", "rev-vdW-DF2": [-0.69, 0.0, 5.0, 4.9, 4.9], "r²SCAN+rVV10": [-1.0, 0.0, 5.0, 4.9, 4.9], "optB88-vdW": [-0.75, 0.0, 5.0, 4.9, 4.9], "RPBE": [0.54, 0.54, -4.6, -3.4, -2.5]}, {"step": "chd* → cyclo[CH2CHCHCHCHCH]* + H*", "times": "1/2", "rev-vdW-DF2": [0.03, 0.7, 6.5, 7.5, 8.3], "r²SCAN+rVV10": [-0.22, 0.54, 8.2, 8.9, 9.4], "optB88-vdW": [0.16, 0.84, 4.9, 6.2, 7.2], "RPBE": [0.4, 1.06, 2.6, 4.3, 5.5], "bonds_at_the_saddle": "C–H 1.58 Å", "log10_prefactor": 13.7}, {"step": "cyclo[CH2CHCHCHCHCH]* → C6H6* + H*", "times": "1/2", "rev-vdW-DF2": [-0.51, 0.6, 9.1, 10.0, 10.7], "r²SCAN+rVV10": [-0.45, 0.74, 7.6, 8.8, 9.7], "optB88-vdW": [-0.63, 0.54, 9.8, 10.6, 11.2], "RPBE": [-0.89, 0.38, 11.4, 12.0, 12.3], "bonds_at_the_saddle": "C–H 1.39 Å", "log10_prefactor": 15.3}, {"step": "CF3C(O)CC(CF3)O* + H* → hfac*", "times": "1/2", "rev-vdW-DF2": [-0.37, 0.78, 5.2, 6.7, 7.7], "r²SCAN+rVV10": [-0.22, 0.93, 3.7, 5.3, 6.5], "optB88-vdW": [-0.46, 0.8, 5.0, 6.5, 7.5], "RPBE": [-0.62, 0.67, 6.3, 7.6, 8.4], "bonds_at_the_saddle": "C–H 1.70 Å", "log10_prefactor": 13.5}, {"step": "hfac* + H* → Hhfac*", "times": "1/2", "values": "as above"}, {"step": "Hhfac* → Hhfac(g)", "times": "1/2", "values": "as above"}, {"step": "C6H6* → C6H6(g)", "times": "1/2", "rev-vdW-DF2": [0.57, 0.57, 9.5, 10.4, 11.0], "r²SCAN+rVV10": [0.81, 0.81, 6.9, 8.3, 9.2], "optB88-vdW": [0.68, 0.68, 8.4, 9.4, 10.2], "RPBE": [-0.47, 0.0, 13.0, 13.1, 13.1], "log10_prefactor": 15.4}]}]}, "competing_reactions": {"fastest_steps_of_each_reactant_and_ligand": {"Cu(hfac)(vtms)*": [{"step": "Cu(hfac)(vtms)* → Cu(vtms)* + hfac*", "values": "as above"}, {"step": "Cu(hfac)(vtms)* → Cu(hfac)(vtms)(g)", "rev-vdW-DF2": [1.21, 1.21, 5.1, 7.3, 8.7], "r²SCAN+rVV10": [1.69, 1.69, 0.1, 3.1, 5.2], "optB88-vdW": [1.57, 1.57, 1.3, 4.1, 6.0], "RPBE": [-0.81, 0.0, 13.0, 13.1, 13.1], "log10_prefactor": 17.9}, {"step": "Cu(hfac)(vtms)* + H* → Cu(vtms)* + Hhfac*", "note": "Its top is the highest of several saddles.", "rev-vdW-DF2": [0.4, 0.88, 4.7, 6.2, 7.3], "r²SCAN+rVV10": [0.72, 1.07, 2.7, 4.6, 5.9], "optB88-vdW": [0.51, 0.93, 4.1, 5.7, 6.9], "RPBE": [-0.31, 0.8, 5.5, 6.9, 7.9], "bonds_at_the_saddle": "Cu–O 2.01 Å, O–H 1.31 Å", "log10_prefactor": 14.0}], "chd*": [{"step": "chd* → chd(g)", "rev-vdW-DF2": [0.69, 0.69, 9.4, 10.6, 11.4], "r²SCAN+rVV10": [1.0, 1.0, 6.2, 7.9, 9.1], "optB88-vdW": [0.75, 0.75, 8.8, 10.1, 10.9], "RPBE": [-0.54, 0.0, 13.0, 13.1, 13.1], "log10_prefactor": 16.7}, {"step": "chd* → cyclo[CH2CHCHCHCHCH]* + H*", "values": "as above"}], "vtms*": [{"step": "vtms* → vtms(g)", "values": "as above"}, {"step": "vtms* → Si(CH3)3* + CH2CH*", "rev-vdW-DF2": [0.44, 0.88, 2.6, 4.2, 5.4], "r²SCAN+rVV10": [0.26, 0.8, 3.5, 5.0, 6.0], "optB88-vdW": [0.54, 0.97, 1.7, 3.5, 4.7], "RPBE": [0.67, 1.17, -0.5, 1.6, 3.2], "bonds_at_the_saddle": "C–Si 2.49 Å", "log10_prefactor": 12.0}, {"step": "vtms* → Si(CH3)2(CHCH2)* + CH3*", "rev-vdW-DF2": [0.35, 1.42, -2.9, -0.3, 1.5], "r²SCAN+rVV10": [0.13, 1.32, -1.9, 0.6, 2.3], "optB88-vdW": [0.47, 1.54, -4.2, -1.4, 0.6], "RPBE": [0.72, 1.84, -7.4, -4.0, -1.7], "bonds_at_the_saddle": "Si–C 2.25 Å", "log10_prefactor": 12.2}], "hfac*": [{"step": "hfac* → CF2C(O)CHC(CF3)O* + F*", "rev-vdW-DF2": [0.14, 0.92, 3.3, 4.9, 6.0], "r²SCAN+rVV10": [-0.16, 0.85, 4.0, 5.5, 6.5], "optB88-vdW": [0.12, 0.87, 3.8, 5.3, 6.4], "RPBE": [0.69, 1.33, -1.2, 1.2, 2.9], "bonds_at_the_saddle": "C–F 1.93 Å", "log10_prefactor": 13.0}, {"step": "hfac* → CF3C(O)CC(CF3)O* + H*", "values": "as above"}]}, "the_precursor_alone": {"gases_given_off_less_taken_up_per_nm2": {"Cu(hfac)(vtms)(g)": -3.3, "vtms(g)": 3.3, "HF(g)": 2.0, "Cu(hfac)2(g)": 0.3, "C2H2(g)": 0.24, "Hhfac(g)": 0.067, "H2(g)": 0.0099}, "left_on_each_nm2": {"CF3C(O)CC(CF3)O*": 2.1, "F*": 1.2, "CCO*": 1.1}, "one_of_its_routes": "Cu(hfac)(vtms)(g) → 1/2 Cu(s) + 1/2 Cu(hfac)2(g) + vtms(g)", "steps": [{"step": "Cu(hfac)(vtms)(g) → Cu(hfac)(vtms)*", "values": "as above"}, {"step": "Cu(hfac)(vtms)* → Cu(vtms)* + hfac*", "values": "as above"}, {"step": "Cu(vtms)* → Cu* + vtms*", "values": "as above"}, {"step": "Cu* + hfac* → Cu(hfac)*", "times": "1/2", "rev-vdW-DF2": [-0.62, 0.06, 11.7, 11.8, 11.9], "r²SCAN+rVV10": [-0.56, 0.12, 11.2, 11.4, 11.5], "optB88-vdW": [-0.59, 0.04, 12.0, 12.1, 12.1], "RPBE": [-1.07, 0.0, 12.4, 12.4, 12.4], "bonds_at_the_saddle": "Cu–O 3.89 Å", "log10_prefactor": 12.4}, {"step": "Cu(hfac)* + hfac* → Cu(hfac)2*", "times": "1/2", "rev-vdW-DF2": [-0.04, 0.06, 11.8, 11.9, 12.0], "r²SCAN+rVV10": [0.01, 0.12, 11.1, 11.3, 11.5], "optB88-vdW": [-0.16, 0.0, 13.0, 12.9, 12.8], "RPBE": [0.17, 0.21, 10.1, 10.5, 10.8], "bonds_at_the_saddle": "Cu–O 2.46 Å", "log10_prefactor": 12.4}, {"step": "Cu(hfac)2* → Cu(hfac)2(g)", "times": "1/2", "rev-vdW-DF2": [1.65, 1.65, 0.3, 3.3, 5.3], "r²SCAN+rVV10": [2.08, 2.08, -4.2, -0.5, 2.1], "optB88-vdW": [2.04, 2.04, -3.8, -0.1, 2.4], "RPBE": [-0.42, 0.0, 13.0, 13.1, 13.1], "log10_prefactor": 17.8}, {"step": "vtms* → vtms(g)", "values": "as above"}, {"step": "Cu* → Cu(s)", "times": "1/2", "values": "as above"}]}, "by_thermodynamics": {"Cu(hfac)(vtms)": {"reaction": "Cu(hfac)(vtms)(g) → SiO2(s) + Cu(s) + 33/4 C(s) + 7/4 CH4(g) + 6 HF(g)", "electronic energy, and free energy at 200, 300 and 400 °C with each gas at 1 bar, in eV": {"rev-vdW-DF2": [-8.85, -13.02, -13.82, -14.61], "r²SCAN+rVV10": [-8.83, -13.0, -13.8, -14.59], "optB88-vdW": [-8.92, -13.08, -13.89, -14.68], "RPBE": [-7.66, -11.83, -12.64, -13.43]}}, "chd": {"reaction": "chd(g) → 4 C(s) + 2 CH4(g)", "electronic energy, and free energy at 200, 300 and 400 °C with each gas at 1 bar, in eV": {"rev-vdW-DF2": [-2.61, -3.19, -3.29, -3.38], "r²SCAN+rVV10": [-2.76, -3.33, -3.44, -3.53], "optB88-vdW": [-2.65, -3.22, -3.32, -3.42], "RPBE": [-2.14, -2.71, -2.81, -2.91]}}}, "decomposition_in_the_gas": {"method": "Single points in Gaussian bases in our DFT code, on PBE0-D3(BJ) structures, for the single steps that a search with the learned potential OrbMol-v2 found likeliest. Saddles have transition-state theory's rates, and bonds that break without one a ceiling, from rejoining at every collision. Surfaces, chains and routes of several steps aren't counted, and can be far faster. Against 5 measured rates of silanes' and aluminium alkyls' eliminations at high pressure, the rates were off by a mean factor of 18.1 in ωB97M-V, 19.8 in PBE0-D3(BJ) and 86.0 in r²SCAN-D4. So ωB97M-V missed our pass mark (tenfold, with differences under 50% off and 85% right in sign). No transition metal's rate was checked, nor the slowing at low pressure. These rates aren't in the simulation.", "Cu(hfac)(vtms)": {"fastest_at_400_°C": "Cu(hfac)(vtms) → Cu(hfac) + vtms", "log10 of a ceiling on the calculated channels' forward rate per second at 200, 300 and 400 °C": {"ωB97M-V": [1.1, 4.4, 6.4], "PBE0-D3(BJ)": [-0.4, 3.1, 5.6], "r²SCAN-D4": [-4.1, 0.1, 3.0], "ωB97M(2)": [-2.0, 1.8, 4.5], "CCSD(T)": [-1.2, 2.4, 5.0]}}, "chd": {"fastest_at_400_°C": "chd → cyclo[CH2CHCHCHCHCH] + H", "doubts": ["A molecule with a ring or a multiple bond often falls apart fastest by a shift of hydrogen, a retro-ene step or its ring's opening, which the total lacks."], "log10 of a ceiling on the calculated channels' forward rate per second at 200, 300 and 400 °C": {"ωB97M-V": [-17.9, -11.9, -7.6], "PBE0-D3(BJ)": [-15.8, -10.2, -6.2], "r²SCAN-D4": [-14.8, -9.3, -5.4], "ωB97M(2)": [-18.4, -12.3, -7.9], "CCSD(T)": [-18.5, -12.3, -8.0]}}}}, "simulated_growth": {"RPBE": {"at_400_°C_where_the_cycles_give_no_growth": {"left_on_each_nm2": {}}}}, "one_simulated_cycle": {"about": "Only the largest amounts are given.", "doses": [{"dose": "Cu(hfac)(vtms)", "gases_given_off_less_taken_up": {"Cu(hfac)(vtms)(g)": -4.1, "vtms(g)": 4.1, "Hhfac(g)": 1.4, "HF(g)": 0.36, "Cu(hfac)2(g)": 0.31, "C2H2(g)": 0.094, "C2H4(g)": 0.02}, "left_after_its_purge": {"CF3C(O)CC(CF3)O*": 1.9, "F*": 1.0, "CCO*": 0.46}}, {"dose": "chd", "gases_given_off_less_taken_up": {"chd(g)": -14000, "C6H6(g)": 13000, "H2(g)": 13000, "cyclo[CH2CH2CH2CH2CHCH](g)": 590, "HF(g)": 1.4, "CH3CHO(g)": 0.53}, "left_after_its_purge": {}}]}}